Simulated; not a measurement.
{"formula": "BaCa2LaNi", "space_group": "P4/mmm", "property": "orbital make-up of the electronic states", "method": {"name": "r²SCAN, with Löwdin's projections of the states", "program": "our DFT code", "known_error": "In our tests on 61 crystals, our DFT code and VASP agreed within 0.05 eV on a centre and 1 point on a share nine times in ten, but another choice of orbitals often changes a share by 10 to 60% of itself, and typically moves a centre by 0.1 eV, or by 0.3 for an early metal's d and 0.7 for a metal's p."}, "notes": ["Our DFT code projects the states on free atoms' orbitals, made orthogonal by Löwdin's method, and our own script averages over energy, so counts and shares are approximate.", "A shell's centre is the mean energy of the middle 80% of its filled states, over all its element's atoms, and its marks are the means around their 10% and 90% points. Its count includes its share of the bonds, so a formally empty shell has one too.", "Energies are from the Fermi level, and states are counted down to −12 eV, or −17 for Ba 5p and La 5d. A shell may have gaps between its marks, so its centre is a mean and needn't be a level. Weight in a distant band can pull a mark far out, and the centre too.", "Densities of states are of both spins, and are converged to about 5%, except beside narrow peaks and in dips. Those at the Fermi level are averaged over about 0.1 eV, so beside a steep edge they take in its tail.", "The rest of the states lies in shells that aren't named, such as most elements' outer s, or in no orbital, as between the atoms. Most metals' empty p shells aren't projected on, so their neighbours' counts and shares take in part of that weight.", "The empty d shells of Ba and Ca are projected on for the shares, and not for the counts.", "The d shells of Ba, Ca and La are wide enough to take in part of the neighbours' states, so their weight in the filled states and at the Fermi level can be too high.", "The f shell of La is empty in the free atom, so its count is mixed in from other states, and its weight in the filled states and at the Fermi level depends much on the projection.", "These states are calculated without spin–orbit coupling, which would split Ba 5p."], "structure": {"cell": {"a": 5.911, "c": 5.339}, "sites": [["Ba", "1a", 0, 0, 0], ["Ca", "2e", 0, 0.5, 0.5], ["La", "1c", 0.5, 0.5, 0], ["Ni", "1d", 0.5, 0.5, 0.5]], "relaxed_in": "r²SCAN", "starting_structure": "a calculated one from the Alexandria database"}, "values": {"filled_shells": {"Ba 5p": {"electrons_per_atom": 6.0, "centre_eV": -14.48, "lower_mark_eV": -14.5, "upper_mark_eV": -14.4}, "La 5d": {"electrons_per_atom": 2.8, "centre_eV": -1.25, "lower_mark_eV": -2.6, "upper_mark_eV": -0.3}, "La 4f": {"electrons_per_atom": 0.2, "centre_eV": -1.41, "lower_mark_eV": -2.1, "upper_mark_eV": -0.2}, "Ni 3d": {"electrons_per_atom": 9.0, "centre_eV": -1.94, "lower_mark_eV": -2.4, "upper_mark_eV": -1.5}}, "states_at_the_fermi_level_per_eV_per_atom": 0.73, "mean_states_per_eV_per_atom_in_ranges_from_the_fermi_level": {"−1.5 to 0 eV": 0.83, "−0.3 to 0 eV": 0.83, "0 to 0.3 eV": 0.78, "0 to 1.5 eV": 1.29}, "shares_at_the_fermi_level_percent": {"Ba 5d": 31, "La 5d": 23, "Ca 3d": 20, "Ni 3d": 5, "La 4f": 2, "the rest": 19}, "states_at_the_fermi_level_per_eV_per_atom_of_its_element": {"Ba 5d": 1.13, "Ca 3d": 0.36, "La 5d": 0.85, "La 4f": 0.09, "Ni 3d": 0.18}}, "ground_state": {"method": "r²SCAN", "program": "our DFT code", "energy_above_hull_meV_per_atom": null, "magnetic_order": "antiferromagnetic"}, "notes_on_the_results": {"notes": ["Within 1.5 eV of the Fermi level the density of states, per eV and atom and averaged over about 0.1 eV, is highest (2.13) at +1.20 eV. Within 1.5 eV of the Fermi level it is lowest (0.40) at −1.15 eV.", "The remaining notes are on the crystal's structure and ground state.", "The spin density's absolute value adds up to 0.95 μB per formula unit, and the moments within atomic spheres, without their signs, to 0.13. Before it's relaxed, this state lies 2.7 meV per atom below the one without spin, and 2.8 on a finer k-mesh. DFT often gives a metal weak moments that the real one lacks, so this one's may not be real.", "The energy above the hull has no value, since the competing phases weren't searched for spins that no one atom holds, which could lower them too."]}, "run_times": {"this_property": ["Our DFT code, r²SCAN single point with density of states, 2 runs (10 atoms, 144 k-points, 726-point k-mesh for the density of states, spin-polarised): 3.6 to 6.4 min each on 4 vCPUs (Intel Xeon).", "Our DFT code, r²SCAN single point with density of states, 2 runs (10 atoms, 144 k-points, 726-point k-mesh for the density of states, spin-polarised): 1.7 to 1.9 min each on 16 vCPUs (Intel Xeon).", "Together these used 98 vCPU-minutes.", "Of these, the runs added for the analysis of the shells (methods run: r²SCAN) used 57 vCPU-minutes.", "Of these, the runs added for the analysis of the Fermi level (methods run: r²SCAN) used 42 vCPU-minutes.", "A calculation may also rest on runs that weren't added for it."]}}